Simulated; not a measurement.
{"formula": "La3Co2Ga2", "space_group": "Immm", "property": "Bader charges", "method": {"name": "r²SCAN, with Bader's analysis of the density", "program": "our DFT code", "known_error": "In our tests on over 100 crystals, our DFT code's and VASP's mean charges of an element differed by 0.01 e in the median, and by about 0.3 e at most, in perchlorates, where our DFT code's match a calculation with all the electrons."}, "notes": ["Sites are numbered by element in the order of the structure's list, and are given only where an element's atoms differ by 0.05 e or more.", "A Bader charge is not an oxidation state: in a salt it's usually smaller, and in an alloy it also counts how the atoms share the space.", "Our own script averages the atoms' charges, and gives any maximum of the density on a bond between two like atoms of a non-metal or metalloid to those atoms.", "Electrons between the atoms, as in an electride, count as an atom's unless the density has a maximum there.", "The remaining notes are on the crystal's structure and ground state.", "r²SCAN puts the magnetic metals Cr, Fe and Co too low in energy beside many of their compounds, so one that has been made can seem unstable, most of all where that element is among its competing phases.", "r²SCAN can give a metal moments that are too large, or that the real one lacks, and can choose the wrong order."], "caution": "The crystal's structure or ground state is in some doubt; see the notes after the results.", "values": {"mean_charges_e": {"La": 1.24, "Co": -0.77, "Ga": -1.09}, "charges_of_unlike_sites_e": {"La1": 1.39, "La2": 1.16}, "mean_basin_volumes_Å3": {"La": 25.4, "Co": 19.5, "Ga": 26.7}}, "structure": {"cell": {"a": 4.374, "b": 4.375, "c": 17.623}, "sites": [["La", "2a", 0, 0, 0], ["La", "4j", 0.5, 0, 0.3226], ["Co", "4i", 0, 0, 0.4364], ["Ga", "4j", 0.5, 0, 0.1307]], "relaxed_in": "r²SCAN", "starting_structure": "a calculated one from the Alexandria database"}, "ground_state": {"method": "r²SCAN", "program": "our DFT code", "energy_above_hull_meV_per_atom": 90, "magnetic_order": "antiferromagnetic"}, "notes_on_the_results": {"notes": ["The remaining notes are on the crystal's structure and ground state.", "In its magnetic order, a distortion strains the crystal by up to 0.2%, which is averaged out in the structure that is given."]}, "run_times": {"this_property": ["Our DFT code, r²SCAN single point with Bader charges (14 atoms, 288 k-points, spin-polarised): 57 s on 16 vCPUs (AMD EPYC)."]}}